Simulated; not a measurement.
{"formula": "Y3Rh8Pd", "space_group": "R3m", "property": "orbital make-up of the electronic states", "method": {"name": "r²SCAN, with Löwdin's projections of the states", "program": "our DFT code", "known_error": "In our tests on 61 crystals, our DFT code and VASP agreed within 0.05 eV on a centre and 1 point on a share nine times in ten, but another choice of orbitals often changes a share by 10 to 60% of itself, and typically moves a centre by 0.1 eV, or by 0.3 for an early metal's d and 0.7 for a metal's p."}, "notes": ["Our DFT code projects the states on free atoms' orbitals, made orthogonal by Löwdin's method, and our own script averages over energy, so counts and shares are approximate.", "A shell's centre is the mean energy of the middle 80% of its filled states, over all its element's atoms, and its marks are the means around their 10% and 90% points. Its count includes its share of the bonds, so a formally empty shell has one too.", "Energies are from the Fermi level, and states are counted down to −12 eV, or −17 for Y 4d. A shell may have gaps between its marks, so its centre is a mean and needn't be a level. Weight in a distant band can pull a mark far out, and the centre too.", "Densities of states are of both spins, and are converged to about 5%, except beside narrow peaks and in dips. Those at the Fermi level are averaged over about 0.1 eV, so beside a steep edge they take in its tail.", "The rest of the states lies in shells that aren't named, such as most elements' outer s, or in no orbital, as between the atoms. Most metals' empty p shells aren't projected on, so their neighbours' counts and shares take in part of that weight.", "The d shell of Y is wide enough to take in part of the neighbours' states, so its weight in the filled states and at the Fermi level can be too high."], "caution": "The crystal's structure or ground state is in some doubt; see the notes after the results.", "structure": {"cell": {"a": 5.249, "c": 25.712}, "sites": [["Y", "3a", 0, 0, 0], ["Y", "3a", 0, 0, 0.1309], ["Y", "3a", 0, 0, 0.5179], ["Rh", "3a", 0, 0, 0.3183], ["Rh", "3a", 0, 0, 0.8189], ["Rh", "9b", 0.1669, 0.8331, 0.4015], ["Rh", "9b", 0.167, 0.833, 0.9027], ["Pd", "3a", 0, 0, 0.64]], "relaxed_in": "r²SCAN", "starting_structure": "a calculated one from the Alexandria database"}, "values": {"filled_shells": {"Y 4d": {"electrons_per_atom": 1.9, "centre_eV": -2.48, "lower_mark_eV": -4.3, "upper_mark_eV": -0.7}, "Rh 4d": {"electrons_per_atom": 8.3, "centre_eV": -2.46, "lower_mark_eV": -4.4, "upper_mark_eV": -0.5}, "Pd 4d": {"electrons_per_atom": 9.3, "centre_eV": -2.2, "lower_mark_eV": -3.8, "upper_mark_eV": -0.6}}, "states_at_the_fermi_level_per_eV_per_atom": 0.89, "mean_states_per_eV_per_atom_in_ranges_from_the_fermi_level": {"−1.5 to 0 eV": 1.49, "−0.3 to 0 eV": 1.2, "0 to 0.3 eV": 0.67, "0 to 1.5 eV": 0.6}, "shares_at_the_fermi_level_percent": {"Rh 4d": 78, "Pd 4d": 8, "Y 4d": 6, "the rest": 7}, "states_at_the_fermi_level_per_eV_per_atom_of_its_element": {"Y 4d": 0.23, "Rh 4d": 1.05, "Pd 4d": 0.84}}, "ground_state": {"method": "r²SCAN", "program": "our DFT code", "energy_above_hull_meV_per_atom": 59, "magnetic_order": "ferromagnetic", "kind_of_order_is_decided_in_this_method": false}, "notes_on_the_results": {"notes": ["Within 1.5 eV of the Fermi level the density of states, per eV and atom and averaged over about 0.1 eV, is highest (1.89) at −0.65 eV. Within 1.5 eV of the Fermi level it is lowest (0.46) at +1.35 eV.", "The remaining notes are on the crystal's structure and ground state.", "The magnetic order is undecided, since the lowest states are too close to rank with confidence. DFT often gives a metal weak moments that the real one lacks, so this one's may not be real."]}, "run_times": {"this_property": ["Our DFT code, r²SCAN single point with density of states, 3 runs (12 atoms, 15×15×15 k-mesh for the density of states, spin-polarised): from 5.0 min (8×8×8 k-mesh) to 9.5 min (12×12×12 k-mesh) on 16 vCPUs (Intel Xeon), summing to 20 min."]}}